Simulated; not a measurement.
{"formula": "BiAlS3", "space_group": "P2_1/c", "property": "surface energy and band edges", "of": {"face": "(1 0 -2)", "termination": "S, with Bi at 0.36 Å beneath it as cut"}, "method": {"name": "r²SCAN+rVV10 on a slab, with HSE06 for the band edges that are marked so", "program": "dft", "known_error": "In our tests on ten faces, ionisation energies were on average 0.4 eV off in HSE06 and 0.8 in r²SCAN, and up to 1.1 and 1.7 too low (MgO), and seven faces' affinities 0.3 and 0.4 eV off on average, and up to 0.9 and 1.2; the surface energy is untested."}, "notes": ["The cut breaks 4.2 Bi–S (3.08 Å) bonds per nm², besides 4.2 Bi–S (3.22 Å) contacts, for the two new faces together.", "The slab is bare and stoichiometric. A learned potential (PET-OMat) chose its cut and starting positions, from which r²SCAN+rVV10 relaxed it, with its middle held. A reconstruction may have been missed.", "The remaining notes are on the crystal's structure and ground state.", "Without spin–orbit coupling, the gap in r²SCAN+rVV10 of a compound of Pb, Bi or Po can be far wider than the real one, as it is in PbTe and Bi₂Te₃.", "With spin–orbit coupling a gap in r²SCAN+rVV10 is usually too narrow, so it needn't be nearer the real one than the gap without."], "values": {"surface_energy_J_per_m2": 0.27, "ionisation_energy_eV": 5.76, "electron_affinity_eV": 3.41, "ionisation_energy_hse06_eV": 6.04, "electron_affinity_hse06_eV": 3.2, "gap_at_face_eV": 2.35, "tensile_surface_stress_averaged_over_directions_N_per_m": 0.3, "outer_atoms_move_out_from_slab_middle_A": {"S": 0.06}}, "structure": {"cell": {"a": 8.259, "b": 6.113, "c": 10.241, "beta": 113.94}, "sites": [["Bi", "4e", 0.2001, 0.2395, 0.2179], ["Al", "4e", 0.4157, 0.736, 0.9403], ["S", "4e", 0.1366, 0.6571, 0.7703], ["S", "4e", 0.3059, 0.0842, 0.9775], ["S", "4e", 0.4667, 0.5604, 0.1517]], "relaxed_in": "r²SCAN+rVV10", "starting_structure": "a calculated one from the Alexandria database", "slab": {"atoms": 100, "thickness_A": 24.9, "surface_cell": {"a": 6.11, "b": 15.51, "gamma": 90.0}}}, "ground_state": {"method": "r²SCAN+rVV10", "program": "dft", "energy_above_hull_meV_per_atom": 51, "magnetic_order": "none"}, "notes_on_the_results": {"notes": ["The values leave out spin–orbit coupling, which takes the crystal's gap from 2.35 to 1.88 eV, and can move both band edges."]}, "run_times": {"this_property": ["The learned potential PET-OMat, first guess at the structure, which DFT may not use (20 atoms): 6 s on 4 vCPUs (AMD EPYC).", "The learned potential PET-OMat, screening and relaxations of candidate slabs, 3 runs (at most 128 atoms): from 48 s (1 face) to 4.1 min (15 faces) on 16 vCPUs (Intel Xeon), summing to 5.7 min.", "r²SCAN+rVV10 relaxation in a fixed cell, 8 runs (6 k-points, cell with vacuum): from 28 s (40 atoms, 7 steps) to 61 s (100 atoms, 4 steps) on 16 vCPUs (Intel Xeon), summing to 5.7 min.", "r²SCAN+rVV10 single point, 13 runs: from 6 s (20 atoms, 40 k-points) to 74 s (100 atoms, 8 k-points, cell with vacuum) on 16 vCPUs (Intel Xeon), summing to 6.5 min.", "r²SCAN+rVV10 single point, 2 runs (20 atoms): 17 s (36 k-points) and 19 s (32 k-points) on 4 vCPUs (Intel Xeon).", "r²SCAN+rVV10 single point with band energies, 4 runs (cell with vacuum): from 50 s (60 atoms, 8 k-points, bands at 14 k-points) to 5.9 min (100 atoms, 8 k-points, bands at 14 k-points) on 16 vCPUs (Intel Xeon), summing to 9.8 min.", "r²SCAN+rVV10 single point with band energies, 2 runs (20 atoms, bands at 1 k-point): 13 s (18 k-points) and 15 s (24 k-points) on 4 vCPUs (Intel Xeon).", "HSE06 single point with band energies (20 atoms, 24 k-points, bands at 6 k-points): 34 s on 16 vCPUs (Intel Xeon).", "HSE06 single point, 4 runs (cell with vacuum): from 51 s to 70 s (both of those: 40 atoms, 4 k-points) on 16 vCPUs (Intel Xeon), summing to 3.9 min.", "Together these used 8.6 vCPU-hours.", "These runs were for 4 cuts of its faces together."]}}